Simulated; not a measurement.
{"formula": "Sr2CrN3", "space_group": "P-1", "property": "surface energy and band edges", "of": {"face": "(0 1 0)", "termination": "Sr, with N at 0.47 Å beneath it as cut"}, "method": {"name": "r²SCAN on a slab, with HSE06 for the band edges that are marked so", "program": "dft", "known_error": "In our tests on ten faces, ionisation energies were on average 0.4 eV off in HSE06 and 0.8 in r²SCAN, and up to 1.1 and 1.7 too low (MgO), and seven faces' affinities 0.3 and 0.4 eV off on average, and up to 0.9 and 1.2; the surface energy is untested."}, "notes": ["The band edges are the crystal's own, and leave out the face's states in the gap.", "The cut breaks 22.7 Sr–N (2.63 to 2.95 Å) bonds per nm², for the two new faces together.", "The slab is bare and stoichiometric. A learned potential (PET-OMat) chose its cut and starting positions, from which r²SCAN relaxed it, with its middle held. A reconstruction may have been missed."], "caution": "Some of these results are doubtful; see the notes after them.", "structure": {"cell": {"a": 5.716, "b": 5.952, "c": 6.644, "alpha": 72.94, "beta": 67.99, "gamma": 64.38}, "sites": [["Sr", "2i", 0.0839, 0.1851, 0.1699], ["Sr", "2i", 0.3416, 0.557, 0.3032], ["Cr", "2i", 0.3617, 0.0575, 0.6819], ["N", "2i", 0.1327, 0.3542, 0.7372], ["N", "2i", 0.3089, 0.9163, 0.4923], ["N", "2i", 0.4003, 0.8377, 0.909]], "relaxed_in": "r²SCAN", "starting_structure": "a measured one from the Crystallography Open Database", "slab": {"atoms": 36, "thickness_A": 15.9, "surface_cell": {"a": 5.72, "b": 6.64, "gamma": 112.0}}}, "values": {"surface_energy_J_per_m2": 1.02, "ionisation_energy_eV": 1.53, "electron_affinity_eV": 0.6, "ionisation_energy_hse06_eV": 1.8, "electron_affinity_hse06_eV": -0.16, "gap_at_face_eV": 0.36, "empty_surface_states_below_conduction_bottom_eV": 0.57, "tensile_surface_stress_averaged_over_directions_N_per_m": 1.7, "outer_atoms_move_out_from_slab_middle_A": {"Sr": -0.21}}, "ground_state": {"method": "r²SCAN", "program": "dft", "energy_above_hull_meV_per_atom": 0, "magnetic_order": "none"}, "notes_on_the_results": {"notes": ["The ionisation energy lies outside the usual range, so it may be wrong.", "The lowest of the face's empty states lies only 1.17 eV under the vacuum level, and so may reach well outside the face.", "HSE06 changes the step in potential across the face by 0.4 eV, far more than usual, so its band edges are less sure.", "The remaining notes are on the crystal's structure and ground state.", "At its size, the gap in r²SCAN is typically 20 to 40% too narrow, by our tests, and can be under half the real one."]}, "run_times": {"this_property": ["The learned potential PET-OMat, first guess at the structure, which DFT may not use (12 atoms): 10 s on 4 vCPUs (AMD EPYC).", "The learned potential PET-OMat, screening and relaxations of candidate slabs, 3 runs (at most 128 atoms): from 46 s (1 face) to 9.3 min (17 faces) on 16 vCPUs (AMD EPYC), summing to 11 min.", "r²SCAN relaxation in a fixed cell, 6 runs (16 k-points, cell with vacuum): from 16 s (24 atoms, 5 steps) to 63 s (60 atoms, 7 steps) on 16 vCPUs (AMD EPYC), summing to 3.1 min.", "r²SCAN single point, 10 runs: from 8 s (12 atoms, 150 k-points) to 51 s (60 atoms, 25 k-points, cell with vacuum) on 16 vCPUs (AMD EPYC), summing to 3.1 min.", "r²SCAN single point, 2 runs (24 atoms, 9 k-points, cell with vacuum): 18 to 20 s each on 4 vCPUs (AMD EPYC).", "r²SCAN single point with band energies, 3 runs (25 k-points, cell with vacuum): from 44 s (36 atoms, bands at 29 k-points) to 62 s (60 atoms, bands at 20 k-points) on 16 vCPUs (AMD EPYC), summing to 2.6 min.", "r²SCAN single point with band energies, 2 runs (12 atoms, 100 k-points, bands at 1 k-point): 15 to 16 s each on 4 vCPUs (AMD EPYC).", "HSE06 single point with band energies (12 atoms, 100 k-points, bands at 6 k-points): 26 s on 16 vCPUs (AMD EPYC).", "HSE06 single point, 3 runs (9 k-points, cell with vacuum): from 5.1 min (24 atoms) to 15 min (36 atoms) on 16 vCPUs (AMD EPYC), summing to 26 min.", "Together these used 12 vCPU-hours.", "These runs were for 3 cuts of its faces together."]}}